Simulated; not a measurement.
{"formula": "PdAu4Zn5", "space_group": "P4/mmm", "property": "Mössbauer parameters", "of": {"nucleus": "197Au"}, "method": {"name": "r²SCAN", "program": "dft", "known_error": "Those of linear gold(I) were 11 to 38% too small, and those of square-planar gold(III) up to 1.9 mm/s off, most of all where the measured one is near zero."}, "notes": ["Spin–orbit coupling is left out, which can move the gradients at and beside Au. In our tests it moved some heavy elements' by next to nothing, and Bi's in Bi₂Se₃ by over half."], "structure": {"cell": {"a": 3.142, "c": 15.475}, "sites": [["Pd", "1a", 0, 0, 0], ["Au", "2g", 0, 0, 0.1935], ["Au", "2g", 0, 0, 0.3978], ["Zn", "1d", 0.5, 0.5, 0.5], ["Zn", "2h", 0.5, 0.5, 0.0916], ["Zn", "2h", 0.5, 0.5, 0.2956]], "relaxed_in": "r²SCAN", "starting_structure": "a calculated one from the Alexandria database"}, "values": {"sites": {"Au1": {"isomer_shift_mm_per_s": null, "quadrupole_splitting_mm_per_s": -0.48, "Vzz_1e21_V_per_m2": -4.51, "asymmetry": 0, "Vzz_axis": "along c (towards a neighbouring Pd)"}, "Au2": {"isomer_shift_mm_per_s": null, "quadrupole_splitting_mm_per_s": 0.1, "Vzz_1e21_V_per_m2": 0.9, "asymmetry": 0, "Vzz_axis": "along c"}}}, "ground_state": {"method": "r²SCAN", "program": "dft", "energy_above_hull_meV_per_atom": 9, "magnetic_order": "none"}, "notes_on_the_results": {"notes": ["The parameters are for atoms at rest. Velocities are for the γ ray of 77.3 keV. The splitting has the sign of eQVzz, for the ground level's tabulated quadrupole moment Q of +547 mb (Stone, IAEA, INDC(NDS)-0833, 2021). A site's number counts its element's sites in the structure's order.", "At Au1 the isomer shift comes out as +2.09 mm/s.", "At Au2 the isomer shift comes out as +2.03 mm/s.", "By Löwdin's projections in the DFT code, Au1's d orbitals hold 9.79 electrons, and dxy + dx²−y² − (dxz + dyz)/2 − dz² is 0.00, with z along the axis of Vzz; Au2's d orbitals hold 9.79 electrons, and dxy + dx²−y² − (dxz + dyz)/2 − dz² is 0.00, with z along the axis of Vzz. These counts move charge from anions to cations, so they compare only between sites with like neighbours, and to about 0.03 electron. A positive imbalance makes Vzz more positive, but uneven p orbitals, which aren't counted, often outweigh it.", "The isomer shift is against a source in Pt, from the density at the nucleus by a straight line that is fitted to the measured shifts of 12 sites. It misses those by nearly a fifth of their range, so the shift isn't given as a value."]}, "run_times": {"this_property": ["r²SCAN single point with electric field gradients (10 atoms, 2,646 k-points): 99 s on 4 vCPUs (Intel Xeon).", "r²SCAN single point with electric field gradients on a coarser k-mesh as a check (10 atoms, 1,176 k-points): 17 s on 4 vCPUs (Intel Xeon).", "r²SCAN single point (10 atoms, 576 k-points): 24 s on 4 vCPUs (AMD EPYC).", "Together these used 9.3 vCPU-minutes."]}}